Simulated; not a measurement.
{"formula": "Sr2YRuO6", "space_group": "P2_1/c", "property": "vacancy", "of": {"defect": "Y vacancy", "charge": 0}, "method": {"name": "r²SCAN supercell, relaxed in a fixed cell", "program": "dft", "known_error": "In 25 pure metals the vacancy's energy was 0.3 eV from the measured one on average and up to 1.1 eV off, and five vacancies other than O's in compounds with a gap were 0.2 to 1.1 eV too low; no alloy or metallic compound was checked, and of magnetic compounds only two oxides, whose O vacancies were 0.3 and 0.9 eV too high."}, "notes": ["It is in an antiferromagnetic supercell of 80 atoms that repeats every 11.5 Å.", "In the compound the chemical potential of Y is at most its element's, and wherever it is lower, the vacancy costs less by as much.", "Only the neutral defect was calculated, though in a crystal with a gap a charged one may cost less.", "The remaining notes are on the crystal's structure and ground state.", "r²SCAN can choose the wrong magnetic order, or give one to a crystal that really has none."], "caution": "Some of these results are doubtful; see the notes after them.", "values": {"formation_energy_with_its_atom_put_in_its_element_eV": 11.37, "the_same_with_no_atom_moved_eV": 13.2, "element_as": "hcp Y (space group P6_3/mmc, ferromagnetic in r²SCAN, unlike the real metal; the moments lower that metal by about 40 meV per Y atom)", "change_of_net_moment_muB": 0.8}, "structure": {"cell": {"a": 5.767, "b": 5.808, "c": 9.969, "beta": 124.98}, "sites": [["Sr", "4e", 0.2585, 0.0338, 0.7508], ["Y", "2a", 0, 0, 0], ["Ru", "2d", 0.5, 0, 0.5], ["O", "4e", 0.1944, 0.0176, 0.2667], ["O", "4e", 0.2694, 0.6999, 0.0375], ["O", "4e", 0.3425, 0.2302, 0.0394]], "relaxed_in": "r²SCAN", "starting_structure": "a calculated one from the Materials Project"}, "ground_state": {"method": "r²SCAN", "program": "dft", "energy_above_hull_meV_per_atom": 0, "magnetic_order": "antiferromagnetic"}, "notes_on_the_results": {"notes": ["Relaxing moves the nearest atoms: 6 O by 0.09 Å outwards on average.", "The crystal's gap in r²SCAN is 1.10 eV, and the vacancy leaves 3.0 holes in the valence band or near it. Electrons or holes crowd the band of so small a cell, and an estimate of that, 0.02 eV, has been taken off the energy.", "Many real oxides, nitrides and halides trap a hole on one or two anions beside a cation's vacancy, and a functional without exact exchange tends to spread it. So such a vacancy's empty levels may lie much deeper in the gap, and nothing here shows that it is a shallow acceptor.", "A learned potential (PET-OMat) gave DFT its first guess, and found no other low minimum by pushing the atoms around this vacancy. Seven further starting structures for DFT had a new bond between two of the vacancy's anions, or one anion moved into the empty site. Those gave no clearly lower form. Also relaxed: the same site from a starting structure with bonded anions, 1.25 eV higher (its largest move is O's 1.66 Å and its shortest new contact is O–O at 1.36 Å); the same site from a starting structure with bonded anions, 1.42 eV higher (its largest move is O's 1.68 Å and its shortest new contact is O–O at 1.37 Å); the same site from a starting structure with bonded anions, 1.50 eV higher (its largest move is O's 1.74 Å and its shortest new contact is O–O at 1.36 Å).", "The remaining notes are on the crystal's structure and ground state.", "Without a U, the gap in r²SCAN of a compound with moments on an open d shell can be several times too narrow.", "The ground state leaves out spin–orbit coupling, which is strong on Ru, and can change or remove the moments, and with them the order and any gap."]}, "run_times": {"this_property": ["The learned potential PET-OMat, relaxations of a supercell with a vacancy (79 atoms, 1 defect position): 58 s on 16 vCPUs (AMD EPYC).", "r²SCAN relaxation in a fixed cell, 9 runs (6 k-points, spin-polarised): from 41 s (79 atoms, 5 steps) to 3.3 min (79 atoms, 17 steps) on 16 vCPUs (AMD EPYC), summing to 19 min.", "r²SCAN single point, 7 runs (spin-polarised): from 14 s (20 atoms, 64 k-points) to 60 s (79 atoms, 16 k-points) on 16 vCPUs (AMD EPYC), summing to 4.3 min.", "r²SCAN single point (20 atoms, 24 k-points, spin-polarised): 15 s on 4 vCPUs (AMD EPYC).", "Together these used 6.6 vCPU-hours.", "Its runs, timed or not, include those on the perfect crystal, but not any shared ones behind its element's energy."]}}